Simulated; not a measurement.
{"material": "amorphous Sr₀.₈Ta₀.₂O₁.₁₁N₀.₁₂ on Si", "family": "amorphous insulators on silicon, germanium and other cubic channels", "design": {"channel": "Si", "host": "Sr", "guest": "Ta", "share": 0.2, "nitrogen": 0.1}, "what": "one cell of amorphous Sr₀.₈Ta₀.₂O₁.₁₁N₀.₁₂", "formula": "Sr36Ta9N5O51", "method": "Quenched from the melt with the learned potential PET-MAD, which also gave the vibrations, and relaxed with its cell in r²SCAN (our DFT code). The gap with vibrations is from one snapshot, so its difference from the gap at rest is noisy. A gap is at Γ. It passes over one filled level for every 20 anions, and up to as many empty ones that are spread over fewer than ten atoms. Our DFT code is version 0.2.0, and VASP is version 6.6.1, in our patched build r10. PET-MAD gives forces in two ways, as the gradient of its energy and by a quicker direct prediction, which needn't agree with it. This cell was quenched with the gradient, and the glasses in the method's own check against measurements with the direct forces. The optical permittivity is from r²SCAN in VASP.", "check_against_measurements": {"summary": "This method failed its check, against internal photoemission from one group on 12 channels and photoemission from seven groups on silicon. Between channels, a change in the insulator's conduction edge over the channel's valence edge was 0.68 eV off (root mean square), where 0.5 was allowed and predicting no change gives 0.70. A change of insulator was 0.69 eV off for electrons, against 0.64, and 0.87 for holes, against 0.92. Without silica, both were about twice as far off as predicting no change. Against internal photoemission, the conduction edges of insulators other than silica lay 0.5 eV too low on silicon, on average, and 0.5 eV too high on germanium. Barriers for holes were 0.7 eV too high on average, and Al₂O₃'s and HfO₂'s on silicon 0.9 to 2.3 eV too high. Nine of the alloy channels weren't compared, SiGe among them. The channel's gap, which the barrier for electrons subtracts, is unchecked, as are the density, the permittivity and the bonds.", "properties": {}}, "caveats": ["By our own rule, a cell is partly crystallised if its cations' strongest Bragg peak is over half a perfect crystal's. Glassy ones have 0.15 to 0.4 of it, and some lie between.", "The hybrid's gaps of these glasses can miss those of real films by about 2 eV either way. Silica's is 9.9 eV against a measured 8.9 (Afanas'ev and Stesmans, 2000)."], "quench_ps": 14.1, "partly_crystallised": false, "density_g_cm3": 5.035, "optical_permittivity_zz": 3.416, "gap_ev": {"r2scan": 2.83, "hse06": 3.652, "dielectric_dependent_pbe0": 4.71, "dielectric_dependent_pbe0_with_vibrations": 4.671}, "cations": {"Sr": {"anions_around": 5.667, "median_bond_angstrom": 2.534}, "Ta": {"anions_around": 4.667, "median_bond_angstrom": 1.912}}, "largest_force_left_ev_angstrom": 0.044, "structure_from_learned_potential": {"lattice_angstrom": [[12.454, 0.0, 0.0], [0.0, 12.454, 0.0], [0.0, 0.0, 12.454]], "sites_fractional": [["O", 0.9632, 0.3867, 0.8009], ["Sr", 0.1461, 0.0994, 0.0808], ["Sr", 0.5567, 0.7523, 0.3269], ["Ta", 0.2098, 0.8709, 0.8291], ["Sr", 0.0904, 0.6965, 0.0773], ["O", 0.0882, 0.4969, 0.0236], ["O", 0.6468, 0.0924, 0.5108], ["Sr", 0.8172, 0.2436, 0.1439], ["O", 0.7768, 0.9353, 0.9671], ["O", 0.6514, 0.8884, 0.4341], ["Sr", 0.9827, 0.8887, 0.6221], ["O", 0.5771, 0.8209, 0.6221], ["O", 0.7876, 0.434, 0.1606], ["O", 0.9463, 0.952, 0.4038], ["Sr", 0.0682, 0.3727, 0.6239], ["Sr", 0.0037, 0.1375, 0.3167], ["O", 0.4304, 0.9575, 0.5058], ["O", 0.7272, 0.6452, 0.3667], ["Sr", 0.5663, 0.5156, 0.5193], ["O", 0.3899, 0.3939, 0.2066], ["N", 0.1837, 0.9787, 0.716], ["Sr", 0.1074, 0.3857, 0.1929], ["N", 0.4155, 0.6372, 0.4361], ["Ta", 0.1068, 0.1085, 0.7481], ["O", 0.4376, 0.2222, 0.7959], ["O", 0.0665, 0.1197, 0.8909], ["Ta", 0.2052, 0.2332, 0.4503], ["O", 0.6135, 0.4192, 0.3605], ["O", 0.5001, 0.3302, 0.5619], ["O", 0.9043, 0.4143, 0.5266], ["Sr", 0.3388, 0.0158, 0.325], ["Sr", 0.4288, 0.6341, 0.8814], ["Sr", 0.6365, 0.8807, 0.7974], ["O", 0.2489, 0.3562, 0.5228], ["O", 0.8223, 0.8957, 0.7346], ["O", 0.3359, 0.0915, 0.1266], ["O", 0.2034, 0.2422, 0.3019], ["Sr", 0.8407, 0.7265, 0.2297], ["O", 0.5482, 0.9494, 0.9983], ["Sr", 0.2786, 0.7066, 0.2877], ["Ta", 0.6721, 0.5699, 0.7879], ["O", 0.7057, 0.0736, 0.1544], ["O", 0.2747, 0.9545, 0.9385], ["O", 0.9797, 0.097, 0.6728], ["Sr", 0.8575, 0.0652, 0.8342], ["Sr", 0.4258, 0.1, 0.9487], ["N", 0.785, 0.2292, 0.7257], ["Sr", 0.8631, 0.2234, 0.5395], ["Sr", 0.5865, 0.4541, 0.174], ["Sr", 0.7976, 0.458, 0.3588], ["O", 0.1736, 0.8202, 0.4478], ["Sr", 0.5717, 0.2452, 0.4039], ["Sr", 0.513, 0.3706, 0.9115], ["O", 0.5453, 0.0217, 0.6946], ["Sr", 0.8778, 0.7755, 0.8906], ["O", 0.2721, 0.1102, 0.4922], ["O", 0.0617, 0.2207, 0.486], ["Sr", 0.7537, 0.0203, 0.3466], ["Sr", 0.7502, 0.747, 0.531], ["O", 0.2918, 0.4723, 0.8588], ["N", 0.0391, 0.7614, 0.2667], ["O", 0.1375, 0.9876, 0.2623], ["O", 0.8998, 0.686, 0.0567], ["Sr", 0.3805, 0.8644, 0.0786], ["Sr", 0.3621, 0.7716, 0.5654], ["O", 0.1892, 0.2311, 0.7195], ["O", 0.53, 0.5065, 0.7612], ["Sr", 0.3055, 0.5035, 0.0675], ["O", 0.2885, 0.6975, 0.0708], ["Sr", 0.1396, 0.3429, 0.9136], ["Sr", 0.3451, 0.4591, 0.3814], ["Ta", 0.3733, 0.2444, 0.1651], ["Sr", 0.0846, 0.6275, 0.4582], ["Sr", 0.1585, 0.6065, 0.8104], ["Sr", 0.359, 0.0845, 0.6593], ["O", 0.8367, 0.2371, 0.947], ["O", 0.8206, 0.2011, 0.3485], ["O", 0.7041, 0.4221, 0.8587], ["Ta", 0.0721, 0.8796, 0.3488], ["Sr", 0.8833, 0.5093, 0.0079], ["O", 0.6168, 0.6949, 0.8484], ["O", 0.8213, 0.5958, 0.831], ["Sr", 0.3603, 0.378, 0.6919], ["O", 0.2454, 0.2861, 0.0732], ["N", 0.0846, 0.7984, 0.8677], ["O", 0.4235, 0.193, 0.3001], ["O", 0.4889, 0.2493, 0.0678], ["Sr", 0.9078, 0.5622, 0.6543], ["Ta", 0.8244, 0.3258, 0.8293], ["O", 0.6888, 0.8457, 0.1811], ["O", 0.4933, 0.5233, 0.0208], ["O", 0.0078, 0.2195, 0.1506], ["Ta", 0.5716, 0.9568, 0.5499], ["O", 0.9386, 0.7208, 0.5483], ["O", 0.2995, 0.7589, 0.7746], ["Sr", 0.5961, 0.2099, 0.6772], ["Ta", 0.6778, 0.951, 0.0772], ["O", 0.4046, 0.8497, 0.259], ["O", 0.1076, 0.5541, 0.6404], ["O", 0.7063, 0.5873, 0.6435], ["O", 0.1834, 0.5309, 0.3035]]}, "structure_after_r2scan": {"lattice_angstrom": [[12.387, -0.34, 0.106], [-0.34, 11.867, 0.139], [0.106, 0.139, 12.73]], "sites_fractional": [["O", 0.9897, 0.4086, 0.826], ["Sr", 0.1458, 0.0776, 0.0901], ["Sr", 0.545, 0.7509, 0.3287], ["Ta", 0.2199, 0.8451, 0.8614], ["Sr", 0.0956, 0.695, 0.0996], ["O", 0.0948, 0.4965, 0.0425], ["O", 0.6644, 0.1056, 0.5119], ["Sr", 0.8152, 0.2448, 0.136], ["O", 0.7794, 0.945, 0.9653], ["O", 0.6278, 0.8984, 0.4268], ["Sr", 0.0238, 0.8867, 0.6646], ["O", 0.6142, 0.8363, 0.625], ["O", 0.7904, 0.4449, 0.1619], ["O", 0.8947, 0.9022, 0.3542], ["Sr", 0.0438, 0.3428, 0.6489], ["Sr", 0.9881, 0.0982, 0.3099], ["O", 0.4307, 0.964, 0.5207], ["O", 0.7206, 0.6571, 0.3686], ["Sr", 0.5666, 0.5322, 0.5148], ["O", 0.4058, 0.3929, 0.1954], ["N", 0.2272, 0.9816, 0.7534], ["Sr", 0.1037, 0.3643, 0.1978], ["N", 0.4047, 0.629, 0.4502], ["Ta", 0.142, 0.1072, 0.7784], ["O", 0.4409, 0.2365, 0.7966], ["O", 0.0807, 0.13, 0.9111], ["Ta", 0.1726, 0.2185, 0.4557], ["O", 0.6017, 0.4259, 0.3561], ["O", 0.4873, 0.3236, 0.5628], ["O", 0.9291, 0.436, 0.4952], ["Sr", 0.3112, 0.0037, 0.3408], ["Sr", 0.4336, 0.6557, 0.8742], ["Sr", 0.6573, 0.898, 0.7932], ["O", 0.213, 0.3613, 0.5061], ["O", 0.8483, 0.9061, 0.7487], ["O", 0.3368, 0.0754, 0.1367], ["O", 0.1766, 0.213, 0.3113], ["Sr", 0.8366, 0.7414, 0.2276], ["O", 0.5419, 0.9424, 0.9809], ["Sr", 0.2685, 0.7023, 0.3255], ["Ta", 0.6734, 0.5692, 0.7675], ["O", 0.6854, 0.0809, 0.1362], ["O", 0.2509, 0.9604, 0.9672], ["O", 0.0198, 0.0898, 0.7], ["Sr", 0.8813, 0.091, 0.8399], ["Sr", 0.416, 0.0973, 0.9335], ["N", 0.8282, 0.2734, 0.7094], ["Sr", 0.8424, 0.2324, 0.5116], ["Sr", 0.5908, 0.4652, 0.1648], ["Sr", 0.7944, 0.4721, 0.3489], ["O", 0.1771, 0.8078, 0.4599], ["Sr", 0.5616, 0.2411, 0.4076], ["Sr", 0.4877, 0.3884, 0.9125], ["O", 0.5567, 0.0402, 0.6947], ["Sr", 0.8714, 0.7705, 0.8929], ["O", 0.2523, 0.1054, 0.505], ["O", 0.0279, 0.1872, 0.4884], ["Sr", 0.7304, 0.0184, 0.3187], ["Sr", 0.7684, 0.783, 0.507], ["O", 0.3018, 0.4712, 0.87], ["N", 0.0333, 0.7022, 0.2995], ["O", 0.1135, 0.947, 0.2931], ["O", 0.914, 0.6959, 0.0607], ["Sr", 0.3762, 0.8761, 0.0858], ["Sr", 0.3324, 0.7731, 0.5761], ["O", 0.2061, 0.247, 0.7322], ["O", 0.5239, 0.5299, 0.7419], ["Sr", 0.3061, 0.5136, 0.081], ["O", 0.271, 0.733, 0.9832], ["Sr", 0.1446, 0.3375, 0.93], ["Sr", 0.3649, 0.4329, 0.3745], ["Ta", 0.38, 0.2352, 0.1601], ["Sr", 0.103, 0.5431, 0.4496], ["Sr", 0.1476, 0.5874, 0.8181], ["Sr", 0.3738, 0.109, 0.649], ["O", 0.8268, 0.2717, 0.9401], ["O", 0.8134, 0.2035, 0.3296], ["O", 0.6743, 0.4078, 0.8236], ["Ta", 0.0395, 0.8256, 0.3847], ["Sr", 0.9005, 0.5068, 0.0177], ["O", 0.6557, 0.6976, 0.8454], ["O", 0.8303, 0.5523, 0.8139], ["Sr", 0.3504, 0.3996, 0.6852], ["O", 0.2487, 0.2785, 0.0856], ["N", 0.0768, 0.7899, 0.8487], ["O", 0.4141, 0.1932, 0.3019], ["O", 0.4901, 0.2434, 0.0566], ["Sr", 0.9205, 0.5836, 0.6261], ["Ta", 0.8342, 0.3678, 0.8223], ["O", 0.6733, 0.8437, 0.1704], ["O", 0.4901, 0.5531, 0.0258], ["O", 0.9989, 0.1954, 0.1464], ["Ta", 0.5767, 0.9688, 0.5548], ["O", 0.9636, 0.7637, 0.5217], ["O", 0.2996, 0.7502, 0.7684], ["Sr", 0.608, 0.2459, 0.6942], ["Ta", 0.6678, 0.951, 0.0631], ["O", 0.391, 0.8406, 0.2607], ["O", 0.1073, 0.5397, 0.643], ["O", 0.7204, 0.6004, 0.6294], ["O", 0.2146, 0.5129, 0.2774]]}, "run_times": ["r²SCAN and HSE06 on the channel's crystal in our DFT code (8 atoms): 26 s on 16 vCPUs (Intel Xeon).", "melt and quench of the insulator on the channel with PET-MAD, 10 runs (215 atoms): 377 to 1,113 s each on 16 vCPUs (AMD EPYC, Intel Xeon).", "r²SCAN relaxation of the stack in our DFT code, 10 runs (215 atoms): 126 to 241 s each on 16 vCPUs (AMD EPYC, Intel Xeon).", "melt, quench and vibrations of the glass with PET-MAD, on its energy's gradient, 6 runs (101 atoms): 3,227 to 3,886 s each on 4 vCPUs (AMD EPYC).", "r²SCAN relaxation of the glass in our DFT code, 6 runs (101 atoms): 283 to 1,439 s each on 16 vCPUs (AMD EPYC, Intel Xeon).", "levels of the glass in our DFT code, once with HSE06 and twice with dielectric-dependent PBE0, 6 runs (101 atoms): 286 to 399 s each on 16 vCPUs (AMD EPYC)."]}